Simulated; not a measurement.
{"formula": "BaLaNiO4", "space_group": "I4mm", "property": "plasma frequency and Fermi velocity", "method": {"name": "r²SCAN+U (U = 2.4 eV on Ni)", "program": "The DFT code and BoltzTraP2 26.3.1", "known_error": "In our tests on 28 metals, its plasma frequencies missed the measured ones by 13% in the median and were mostly too high, most of all in the magnets Fe and FeSn, at 1.7 and 2.6 times the measured."}, "notes": ["BoltzTraP2 interpolated the bands from 525 irreducible k-points. The sums over the Fermi surface are at 300 K, without spin–orbit coupling. The plasma frequency is Drude's, unscreened. All electrons are taken to have one mean free path λ, which isn't calculated. Correlations that make electrons heavier are left out.", "These figures depend on the U, and this method can leave a real Mott insulator metallic.", "These are the figures of the magnetic order that is given, and can change much with that order.", "The remaining notes are on the crystal's structure and ground state.", "r²SCAN+U can choose the wrong magnetic order, or give one to a crystal that really has none."], "caution": "The crystal's structure or ground state is in some doubt; see the notes after the results.", "values": {"plasma_frequency_eV": 2.08, "rms_fermi_velocity_1e5_m_per_s": 4.36, "resistivity_times_mean_free_path_1e-16_ohm_m2": 50.2, "lowest_plasma_frequency_eV": 0.64, "highest_plasma_frequency_eV": 2.51, "resistivity_times_mean_free_path_along_best_axis_1e-16_ohm_m2": 34.6, "resistivity_times_mean_free_path_along_worst_axis_1e-16_ohm_m2": 497, "spin_polarisation_of_current_percent": 100}, "structure": {"cell": {"a": 3.912, "c": 12.716}, "sites": [["Ba", "2a", 0, 0, 0], ["La", "2a", 0, 0, 0.2798], ["Ni", "2a", 0, 0, 0.642], ["O", "2a", 0, 0, 0.4714], ["O", "2a", 0, 0, 0.7986], ["O", "4b", 0, 0.5, 0.154]], "relaxed_in": "r²SCAN+U (U = 2.4 eV on Ni)", "starting_structure": "a calculated one from the Alexandria database"}, "ground_state": {"method": "r²SCAN+U", "program": "dft", "energy_above_hull_meV_per_atom": 25, "magnetic_order": "ferromagnetic", "kind_of_order_is_decided_in_this_method": false}, "notes_on_the_results": {"notes": ["The plasma frequency is 2.51 eV in the ab plane and 0.64 along c, with a root mean square of 2.08.", "The resistivity times λ is 34.6 × 10⁻¹⁶ Ω m² in the ab plane and 497 along c, with a harmonic mean of 50.2.", "The mean plasma frequency is 2.08 eV for the majority spin and 0.00 eV for the minority spin, which add in squares. In these sums the two spins have 0.12 and 0.00 states per eV and atom. With one relaxation time, the current's spin polarisation is 100%, in favour of the majority spin.", "The remaining notes are on the crystal's structure and ground state.", "Another structure of this formula, one from our own calculations in space group Cm, lies 20 meV per atom below the crystal.", "The magnetic order is undecided, since the lowest states are too close to rank with confidence.", "The Ni ions lie on a symmetry axis and, by a rough count from the net moment, may have their d level partly filled, and no run started from a Jahn–Teller distortion that alternates from ion to ion. So r²SCAN+U could have missed a gap that needs such a distortion, or an order of the orbitals or charges.", "The crystal comes out as a metal with its U, which suits insulators: a U favours moments, and an order of charges or orbitals that would open a gap can be missed."]}, "run_times": {"this_property": ["r²SCAN+U single point with band energies, 5 runs (7 atoms, 1,600 k-points, spin-polarised): from 21 s (bands at 87 k-points) to 35 s (bands at 320 k-points) on 16 vCPUs (AMD EPYC), summing to 2.3 min.", "BoltzTraP2, band interpolation and Boltzmann transport, 3 runs (7 atoms, 2 bands): from 4 s (87 irreducible k-points) to 6 s (525 irreducible k-points) on 4 vCPUs (AMD EPYC), summing to 14 s.", "Together these used 37 vCPU-minutes."]}}